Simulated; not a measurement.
{"formula": "Ca3Ru2O7", "space_group": "Cmc2_1", "property": "a calculation that gave no result", "of": {"calculation": "a search for hops in a learned potential", "settings": {"ion": "Ca", "by": "interstitial"}}, "method": {"name": "a search for hops in a learned potential, for the crystal as relaxed in r²SCAN", "program": "UPET 0.3.1, and the DFT code"}, "notes": ["The remaining notes are on the crystal's structure and ground state.", "Without a U, r²SCAN can turn an insulating oxide or halide with moments into a metal.", "r²SCAN can give a metal moments that are too large, or that the real one lacks, and can choose the wrong order."], "caution": "The crystal's structure or ground state is in some doubt; see the notes after the results.", "structure": {"cell": {"a": 19.454, "b": 5.374, "c": 5.548}, "sites": [["Ca", "4a", 0, 0.2338, 0], ["Ca", "8b", 0.1884, 0.2431, 0.1151], ["Ru", "8b", 0.0988, 0.2526, 0.5595], ["O", "4a", 0, 0.338, 0.5803], ["O", "8b", 0.0806, 0.0519, 0.2602], ["O", "8b", 0.1169, 0.4504, 0.8542], ["O", "8b", 0.1987, 0.1794, 0.5382]], "relaxed_in": "r²SCAN", "starting_structure": "a calculated one from the Materials Project"}, "ground_state": {"method": "r²SCAN", "program": "dft", "energy_above_hull_meV_per_atom": 8, "magnetic_order": "ferromagnetic", "kind_of_order_is_decided_in_this_method": false}, "notes_on_the_results": {"notes": ["No barrier is given for interstitial Ca, since the search in the learned potential failed to reach the saddle of a hop that may decide the barrier. So DFT had no sound path to calculate. The search ran in the learned potential PET-OMat, in a supercell of 96 atoms that repeats every 7.7 Å, with the crystal's lattice held. The interstitial and its saddles were then relaxed again in a cell of 288 atoms (11.1 Å), whose energies are given. The interstitial can rest in several forms. Form A is at (0.22, 0.52, 0.25), with 5 O at 2.19 to 2.29 Å, 1 more O at 2.88 Å and 2 Ru at 2.93 to 3.29 Å. Form B, which is 0.93 eV higher, is at (0.50, 0.12, 0.75), with 6 O at 2.12 to 2.41 Å and 4 Ru at 2.76 to 3.04 Å. Energies are counted from the interstitial's lowest form. The interstitial's lowest hops are one from form A to form A, in which 2 atoms move together, by 3.04 and 1.80 Å, with its saddle at 0.76 eV; one from form A to form A, of 2.91 Å in the ab plane, at 0.95 eV (0.68 in the smaller cell); one from form A to form B, in which 2 atoms move together, by 3.82 and 1.80 Å, at 1.24 eV (2.26 in the smaller cell); one from form A to form A, in which 2 atoms move together, by 2.25 and 1.80 Å, at 1.36 eV; one from form B to form B, in which 2 atoms move together, by 2.48 and 1.61 Å, at 2.32 eV. Of 31 candidate hops, 17 were followed to a saddle, and 10 of those proved to be several hops in a row. As the potential relaxes them, without DFT, the hops that it followed to a saddle cross the crystal along c at 0.76 eV, which is at best an upper limit. That figure doesn't count as a value. Halfway along, and roughly relaxed by the potential in the smaller cell, one hop whose saddle wasn't reached lies at 0.26 eV. The search broke down there, so that is no result. Its band had its highest image at 29.64 eV when given up, which is no result either. Every barrier, place, length and energy here, but the perfect crystal's, comes from structures that the learned potential relaxed and DFT didn't. Fixed settings of the search for hops, unless a run says otherwise: BFGS relaxes the defect's forms to 0.015 eV/Å or for 150 steps, whichever comes first. Each hop is first relaxed halfway along, in up to 5 of the roomiest ways past the atoms in between. Only hops that may bear on a barrier, and a few more, get a band, by one of those ways. Another way gets one only if its middle lies below that band's top, so a lower way can be missed. A band starts with 5 to 9 images between its ends, and has springs of 1 eV/Å² and the improved tangent. FIRE moves it to 0.3 eV/Å or for 25 steps, and then, with its top image climbing and looser limits for the others, to 0.04 eV/Å or for 80 steps. A band that passes a resting place is split there. A top image that hasn't settled is then moved on its own, by BFGS. A hop is given up if its ends relax to other places, if over 0.12 eV/Å is left on its top image, or if an atom jumps over 2.2 Å between images. In a larger cell BFGS relaxes each form and saddle to 0.01 eV/Å or for 110 steps, with a saddle kept from moving along its band. Any band still running 120 minutes into the search is stopped, and so is any relaxation at 180 minutes. Within one search, any second potential only recalculates the energies, with no atom moved, and its figures aren't given here.", "The remaining notes are on the crystal's structure and ground state.", "Learned potentials relaxed some other structures of this formula and put them higher, and DFT didn't calculate them, so one may still be lower.", "The magnetic order is undecided, since the lowest states are too close to rank with confidence.", "The ground state leaves out spin–orbit coupling, which is strong on Ru, and can change or remove the moments, and with them the order and any gap."]}, "run_times": {"this_calculation": ["The learned potential PET-OMat, relaxations and nudged elastic bands for an interstitial's hops, then single points of the smaller cell in MACE-MPA-0 (97 atoms, at least 17 paths, minima and saddles relaxed again with 289 atoms): 2.1 h on 16 vCPUs (AMD EPYC)."]}}